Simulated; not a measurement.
{"formula": "Ti2VNi12Al", "space_group": "P-6m2", "property": "electric field gradients and quadrupole couplings", "method": {"name": "r²SCAN", "program": "our DFT code", "known_error": "In our tests on 74 crystals, 83 quadrupole couplings of various elements lay typically 10% from the measured ones, and within 25% four times in five, though small ones can be far off."}, "notes": ["The gradients are for atoms at rest. Vzz is the tensor's principal value of largest size. A coupling is the size of eQVzz/h, for the isotope's tabulated quadrupole moment Q (Stone, IAEA, INDC(NDS)-0833, 2021). A site's number counts its element's sites in the structure's order."], "caution": "Some of these results are doubtful; see the notes after them.", "structure": {"cell": {"a": 5.019, "c": 8.161}, "sites": [["Ti", "2g", 0, 0, 0.251], ["V", "1c", "1/3", "2/3", 0], ["Ni", "3j", 0.828, 0.172, 0], ["Ni", "3k", 0.1721, 0.8279, 0.5], ["Ni", "6n", 0.4982, 0.5018, 0.2467], ["Al", "1f", "2/3", "1/3", 0.5]], "relaxed_in": "r²SCAN", "starting_structure": "a calculated one, made by putting other elements into a structure from the Materials Project or the Crystallography Open Database and relaxing it with the learned potential PET-OMat"}, "values": {"sites": {"Ti": {"Vzz_1e21_V_per_m2": -0.82, "asymmetry": 0.0, "isotope": "49Ti", "quadrupole_coupling_size_MHz": 4.91, "highest_NQR_line_MHz": 1.05}, "V": {"Vzz_1e21_V_per_m2": -1.4, "asymmetry": 0.0, "isotope": "51V", "quadrupole_coupling_size_MHz": 1.76, "highest_NQR_line_MHz": 0.377}, "Ni1": {"Vzz_1e21_V_per_m2": 2.9, "asymmetry": 0.85, "isotope": "61Ni", "quadrupole_coupling_size_MHz": 11.3, "highest_NQR_line_MHz": 6.32}, "Ni2": {"Vzz_1e21_V_per_m2": -0.46, "asymmetry": 0.88, "isotope": "61Ni", "quadrupole_coupling_size_MHz": 1.8, "highest_NQR_line_MHz": 1.01}, "Ni3": {"Vzz_1e21_V_per_m2": -4.06, "asymmetry": 0.11, "isotope": "61Ni", "quadrupole_coupling_size_MHz": 15.9, "highest_NQR_line_MHz": 7.97}, "Al": {"Vzz_1e21_V_per_m2": 0.39, "asymmetry": 0.0, "Vzz_axis": "along c", "isotope": "27Al", "quadrupole_coupling_size_MHz": 1.39, "highest_NQR_line_MHz": 0.418}}}, "ground_state": {"method": "r²SCAN", "program": "our DFT code", "energy_above_hull_meV_per_atom": 5, "magnetic_order": "none"}, "notes_on_the_results": {"notes": ["By Löwdin's projections, Al's p orbital along the axis of Vzz holds 0.90 electrons, and the two across it 0.91 each on average. These counts move charge from anions to cations, so they compare only between sites with like neighbours, and to about 0.03 electron. In our tests an imbalance of under 0.2 electron followed the gradient poorly.", "The gradient at Ni1, Ni2 and Ni3 is less sure than the known error says. In our repeats of gradients over 0.3 × 10²¹ V/m² that passed our other checks, our DFT code's and VASP's sizes differed by over a quarter at 17 of 48 sites of Ni and 12 of 44 of Ir, against 4% of all others.", "At Ti, V, Ni1, Ni2 and Ni3, a coarser mesh of k-points may change the gradient by up to a quarter, or by 0.04 × 10²¹ V/m² where it is small.", "Where the asymmetry is near 1, Vzz's sign and axis say little."]}, "run_times": {"this_property": ["Our DFT code, r²SCAN single point with electric field gradients (16 atoms, 1,352 k-points): 38 s on 16 vCPUs (AMD EPYC).", "Our DFT code, r²SCAN single point with electric field gradients (16 atoms, 600 k-points): 68 s on 4 vCPUs (AMD EPYC).", "Our DFT code, r²SCAN single point (16 atoms, 600 k-points): 65 s on 4 vCPUs (AMD EPYC).", "Together these used 19 vCPU-minutes."]}}